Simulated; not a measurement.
{"formula": "Sc6RuTe2", "space_group": "P-62m", "property": "optical response and colour of a metal", "method": {"name": "r²SCAN", "program": "dft", "known_error": "In our tests on 21 metals, its reflectance near 633 nm missed the measured one by 4 percentage points in the median, but by 19 to 28 in copper, TiN and AuAl₂, and in an earlier test by 38 in VN."}, "notes": ["The spectrum is that of independent particles, without local fields or spin–orbit coupling. The free electrons' damping isn't calculated, but taken as 0.1 eV. The transitions between bands are smeared by 0.1 eV, and their lifetimes, which would smooth peaks and dips, are left out.", "A reflectance is a flat surface's at normal incidence, and the colour is that of its mirror reflection in daylight. They and ε are means over polarisations. The film is free-standing and has that mean ε, and the sunlight is AM1.5G. The sphere is far smaller than the wavelength, and a value for a range is a mean over photon energy. The dip is the lowest clear local minimum from 390 to 750 nm, and its place is only rough.", "The lowest plasmon is taken as the first energy at which ε₁ rises through zero with an ε₂ under 2, or under 5 if that zero is sharp. The strongest peak of energy loss can lie far higher. Over 8 eV ε₁ often grazes zero, so the plasmon can be many eV wide, and another zero could have counted. Its energy hasn't been tested against measurement."], "structure": {"cell": {"a": 7.734, "c": 3.837}, "sites": [["Sc", "3f", 0.3871, 0, 0], ["Sc", "3g", 0.7621, 0, 0.5], ["Ru", "1a", 0, 0, 0], ["Te", "2d", "1/3", "2/3", 0.5]], "relaxed_in": "r²SCAN", "starting_structure": "a calculated one from the Materials Cloud three-dimensional crystals database, as copied in the data set Massive Atomic Diversity"}, "values": {"unscreened_plasma_energy_of_free_electrons_eV": 1.77, "least_unscreened_plasma_energy_over_polarisations_eV": 1.68, "polarisation_of_plasmon_and_onset": "along c", "lowest_plasmon_eV": 15.34, "interband_onset_eV": null, "reflectance_percent": {"450 nm": 43, "550 nm": 39, "633 nm": 54, "650 nm": 54}, "permittivity_at_633_nm": {"ε1": -3.4, "ε2": 15}, "dip_in_reflectance": {"wavelength_nm": 530, "reflectance_percent": 38}, "interband_ε2": {"0.5 eV": 63, "0.75 eV": 39, "1 eV": 31, "1.25 eV": 26, "1.5 eV": 23, "2 eV": 13, "3 eV": 13, "5 eV": 7.8}, "plasmonic_quality_−ε1/ε2_at_633_nm": 0.23, "colour_CIELAB": {"L*": 71, "a*": 10, "b*": 0, "C*": 10}, "sunlight_absorbed_by_an_opaque_piece_percent": 48, "daylight_through_a_10_nm_film_percent": 38, "width_of_hyperbolic_range_eV": 0.0, "absorption_of_a_small_sphere_in_water_um2_per_um3": {"400 to 700 nm": 17, "700 to 1350 nm": 6.2}, "mean_interband_ε2_from_800_to_2500_nm": 34}, "ground_state": {"method": "r²SCAN", "program": "dft", "energy_above_hull_meV_per_atom": 0, "magnetic_order": "none"}, "notes_on_the_results": {"notes": ["The free electrons' plasma energy is 1.77 eV (1.7 across c and 1.9 along c). The plasmon is given for light polarised along c, where the crystal conducts best. That polarisation's ε₁ first rises through zero at 1.09 eV, but with an ε₂ of 26 that is too damped to count as a plasmon. The lowest zero that is sharp, or has little loss, is the plasmon at 15.34 eV.", "Up to 8 eV, the mean ε₂ of the transitions between bands has a local peak of 13 at 3.0 eV. For light polarised along c, the ε₂ of the transitions between bands is already over 1 at 0.3 eV, the lowest energy that is looked at, so no onset is given. A clear window, in which it stays under 1 just above the plasmon, is looked for only where the plasmon lies under 5 eV.", "At 633 nm, depending on the polarisation, it reflects 52% across c and 58% along c, a contrast of 6 points.", "Between 0.5 and 5 eV, a small sphere of it in water absorbs with its most prominent peak at 2.15 eV, where its cross-section for each volume is 20 μm² per μm³ and ε is −2.2 + 10i for the polarisation that absorbs most. By 5 eV that cross-section has risen further, to 56. The sphere's plasmon needs ε₁ near −3.5 and a small ε₂.", "From 4.45 eV to 5.32 eV, ε₁ is negative for one polarisation and positive for another, and that is the widest of several such stretches. But to count as hyperbolic it has to be larger in size than ε₂ in both, and no such range is 0.05 eV wide. Within that stretch it comes nearest at 4.64 eV, where ε is 1.1 + 8.0i across c and −2.3 + 9.3i along c."]}, "run_times": {"this_property": ["r²SCAN single point with independent-particle optics (9 atoms, 396 k-points, 92 empty bands): 55 min on 4 vCPUs (AMD EPYC)."]}}